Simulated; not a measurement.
{"molecule": "BCl2(iPr-amd)", "what": "The cross section and rate for the ionisation of dichloro(N,N'-diisopropylacetamidinato)borane by electrons, with its polarisability, in the gas", "formula": "C8H17BCl2N2", "ligands": {"iPr-amd": "N,N'-diisopropylacetamidinato"}, "about": "Each species is calculated as one molecule in vacuum, in its lowest form found. Molecules are chosen to fill series, and some have never been made.", "series": ["The ions of MCl2(iPr-amd), in the gas", "The ions of BCl2X, in the gas"], "method": {"structure": "The lowest form found of the neutral, a singlet, from starts that the learned potential OrbMol-v2 proposed. It was relaxed in ωB97X-D3(BJ), in PySCF.", "cross_section": "The binary-encounter-Bethe (BEB) model of Kim and Rudd (Phys. Rev. A 50, 3954), a formula with no fitted constant, on the binding and kinetic energies of Hartree–Fock orbitals from PySCF 2.15.1. Those are in def2-TZVP. The level with the largest share (98%) of the orbital that ωB97X-D3(BJ)'s ion lacks is moved to ωB97M-V's vertical ionisation energy, as is any that lies above that, and the others keep Hartree–Fock's energies, which are often too deep. The rates depend strongly on those levels, so they're rougher than the peak. It's the total over all the ions that a collision gives, but leaves out excitation followed by autoionisation. Orbitals of like energies are listed together. Atoms beyond Ne have that basis uncontracted, and SBKJC core potentials, after Huo and Kim (Chem. Phys. Lett. 319, 576). Ionisation from those cores is left out.", "on_G₀W₀'s_levels": "The same sum, on ωB97X-D3(BJ)'s orbitals in that basis, with their binding energies from PySCF's G₀W₀ (density-fitted, by analytic continuation), and with no level moved. Each estimates a band of the photoelectron spectrum, without spin–orbit coupling, though beyond about 20 eV a real band often breaks up into satellites. Levels that DFT puts deeper than 40 eV only keep DFT's energies, and are marked so. A level's make-up is Löwdin's, in the free atoms' orbitals.", "dipole_and_polarisability": "ωB97M-V without its VV10 term, in PySCF, with all electrons in x2c-TZVPPall and diffuse functions. The polarisability is the electronic part alone, from the dipole in small static fields."}, "checks_against_measurements": ["On 13 measured peak cross sections of main-group molecules (etchants, CO2 and halides of Si, Ga, Ge and Sn), BEB on Hartree–Fock's levels is off by a mean of 1.54 Å² (20.6%), and it misses the limits that were set beforehand (20% in values, 50% in their differences, and 85% of those with the right sign). Its mean signed error is -9.8%, and its largest is 3.71 Å². Its differences between related molecules are 38% off, and 10 of the 11 that are clearly not zero have the right sign. On those 13, BEB on G₀W₀'s levels is off by 22.7%, and misses the limits too. On 7 more (alcohols, oxides of nitrogen and C2H2), which are too few to judge, the two are off by 12.5% and 20.6%, or 16.1% and 19.5% with a rough value for SiMe4.", "The rates, and the cross sections away from the peak, aren't checked.", "On 240 measured photoelectron bands up to 20 eV, of 50 small closed-shell molecules with no metal (matched in order), G₀W₀ is off by a mean of 0.24 eV (1.6%) and at most 1.0 eV, which passes the limit of 3% that was set beforehand. On 58 measured first bands of closed shells, many with heavy atoms, G₀W₀ is off by a mean of 0.15 eV (1.3%) and at most 0.5 eV, which passes the limit of 3% that was set beforehand. Radicals' aren't checked.", "On 16 measured polarisabilities (of hydrides, halides, three metallocenes and OsO4), ωB97M-V is off by a mean of 0.31 Å³ (3.6%), which passes the limit of 6% that was set beforehand, as do its trends. It had no case like this one, so this counts as unchecked."], "vertical_ionisation_energy_eV": {"ωB97M-V": 8.35, "PBE0-D3(BJ)": 8.13, "r²SCAN-D4": 7.97, "B2GP-PLYP-D3(BJ)": 8.4}, "Hartree–Fock_orbitals_[binding_eV,kinetic_eV,electrons]": [[9.6, 46.6, 2, "moved to the ionisation energy"], [10.8, 25.7, 2], [11.2, 30.8, 2], [11.5, 29.5, 2], [11.6, 25.0, 2], [12.3, 33.8, 2], [13.3, 31.5, 4], [13.5, 30.6, 4], [14.0, 36.7, 2], [14.2, 31.8, 2], [14.6, 28.4, 4], [14.9, 28.8, 4], [15.2, 32.6, 2], [15.9, 29.0, 4], [16.6, 29.0, 6], [17.1, 31.0, 2], [17.9, 28.5, 2], [18.9, 32.8, 2], [19.3, 32.5, 2], [21.4, 38.6, 4], [23.6, 39.8, 2], [25.5, 35.0, 4], [27.7, 42.4, 2], [28.2, 34.8, 2], [28.3, 15.3, 2], [29.4, 18.0, 2], [29.6, 37.1, 2], [32.5, 48.2, 2], [36.6, 48.1, 2], [209.0, 296.9, 2], [306.4, 435.9, 16], [423.7, 601.7, 4]], "BEB_cross_section_Å²": {"10 eV": 0.265, "12 eV": 0.892, "15 eV": 3.37, "20 eV": 10.0, "30 eV": 20.2, "50 eV": 29.1, "70 eV": 31.2, "100 eV": 30.5, "200 eV": 24.3, "500 eV": 14.2, "1000 eV": 8.62}, "its_peak": {"eV": 76, "Å²": 31.3}, "BEB_rate_coefficient_for_Maxwellian_electrons_m³_per_s": {"kT = 2 eV": {"value": 6.3e-16, "with_the_methods'_highest_and_lowest_ionisation_energies": [6.2e-16, 7.1e-16]}, "kT = 3 eV": {"value": 5.2e-15, "with_the_methods'_highest_and_lowest_ionisation_energies": [5.2e-15, 5.5e-15]}, "kT = 5 eV": {"value": 3.6e-14, "with_the_methods'_highest_and_lowest_ionisation_energies": [3.6e-14, 3.7e-14]}, "kT = 10 eV": {"value": 2e-13, "with_the_methods'_highest_and_lowest_ionisation_energies": [2e-13, 2e-13]}}, "on_G₀W₀'s_levels": {"G₀W₀_levels_[binding_eV,kinetic_eV,electrons,make-up]": [[8.6, 48.5, 2, "74% N 2p"], [10.2, 26.0, 2, "96% Cl 3p"], [10.5, 32.1, 2, "70% Cl 3p"], [10.7, 30.4, 2, "76% Cl 3p"], [10.8, 25.4, 2, "89% Cl 3p"], [11.5, 34.5, 2, "38% C 2p, 33% Cl 3p"], [12.4, 31.8, 4, "50% C 2p, 27% H 1s"], [12.7, 31.4, 4, "53% C 2p, 28% H 1s"], [13.0, 37.0, 2, "45% C 2p, 24% H 1s"], [13.2, 33.1, 2, "31% C 2p, 25% Cl 3p"], [13.8, 28.9, 6, "54% C 2p, 31% H 1s"], [14.0, 31.8, 4, "43% C 2p, 26% H 1s"], [14.8, 29.6, 4, "58% C 2p, 24% H 1s"], [15.4, 29.7, 6, "52% C 2p, 21% H 1s"], [15.7, 31.1, 2, "61% C 2p"], [16.2, 28.9, 2, "48% C 2p, 25% N 2p"], [17.3, 32.7, 4, "50% C 2p, 21% N 2p"], [18.8, 38.8, 2, "27% N 2p, 24% C 2p"], [19.3, 40.0, 2, "28% C 2p, 27% H 1s"], [20.9, 40.7, 2, "28% C 2s, 23% N 2p"], [22.5, 35.9, 4, "48% C 2s, 32% H 1s"], [23.8, 15.5, 2, "80% Cl 3s"], [24.0, 43.8, 2, "40% C 2s, 21% C 2p"], [24.5, 35.4, 2, "42% C 2s, 23% H 1s"], [24.7, 18.6, 2, "63% Cl 3s"], [25.6, 38.0, 2, "55% C 2s"], [27.5, 48.5, 2, "37% N 2s, 26% C 2s"], [30.8, 48.8, 2, "40% N 2s, 26% C 2s"], [188.4, 296.5, 2, "99% B 1s", "DFT's"], [280.3, 435.5, 16, "99% C 1s", "DFT's"], [392.5, 601.2, 4, "100% N 1s", "DFT's"]], "BEB_cross_section_Å²": {"10 eV": 0.194, "12 eV": 1.27, "15 eV": 4.79, "20 eV": 12.8, "30 eV": 24.3, "50 eV": 33.7, "70 eV": 35.5, "100 eV": 34.4, "200 eV": 27.0, "500 eV": 15.7, "1000 eV": 9.48}, "its_peak": {"eV": 72, "Å²": 35.5}, "BEB_rate_coefficient_for_Maxwellian_electrons_m³_per_s": {"kT = 2 eV": 8.1e-16, "kT = 3 eV": 6.8e-15, "kT = 5 eV": 4.6e-14, "kT = 10 eV": 2.4e-13}, "agreement": "Its first level, at 8.64 eV, is 4% above ωB97M-V's vertical ionisation energy. Its peak is 14% above that on Hartree–Fock's levels, and its rate at kT = 3 eV is 30% above theirs."}, "in_ωB97M-V": {"dipole_moment_D": 6.07, "mean_polarisability_Å³": 22.9}, "atoms_in_ωB97X-D3(BJ)_Å": "B 0.000 0.000 0.000; Cl 1.610 -0.572 0.644; Cl -1.318 -1.251 0.165; C -0.977 1.348 2.801; C -0.442 2.236 1.681; C 0.935 2.818 2.013; N -0.404 1.455 0.456; C -0.277 1.839 -0.807; C -0.443 3.195 -1.404; N 0.066 0.707 -1.405; C 0.063 0.346 -2.812; C -1.355 0.045 -3.308; C 1.001 -0.842 -3.008; H -1.049 1.918 3.740; H -0.301 0.494 2.963; H -1.970 0.951 2.548; H -1.151 3.069 1.522; H 1.663 2.007 2.164; H 1.302 3.459 1.195; H 0.887 3.427 2.930; H 0.544 3.596 -1.679; H -0.919 3.882 -0.692; H -1.052 3.137 -2.317; H 0.463 1.210 -3.374; H -1.775 -0.810 -2.758; H -2.022 0.908 -3.154; H -1.345 -0.194 -4.383; H 1.043 -1.128 -4.070; H 0.642 -1.707 -2.429; H 2.017 -0.603 -2.663", "run_times": ["ωB97X-D3(BJ) relaxations of a neutral species, with its vibrations, and its single points in four functionals and with spin–orbit coupling, and its ions at that structure, its Hartree–Fock orbitals and its dipole in small fields, in PySCF (30 atoms): 2,096 s on 16 vCPUs (AMD EPYC).", "ωB97X-D3(BJ) single points of a neutral and its cation, with the neutral's Hartree–Fock orbitals and G0W0 levels, in PySCF (30 atoms): 335 s on 16 vCPUs (AMD EPYC)."]}